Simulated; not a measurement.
{"pair": "N–La", "atomic_numbers": [7, 57], "series": ["Short-range repulsion between N and another atom", "Short-range repulsion between La and another atom"], "about": "The energy of two neutral atoms as they're pushed together, over that of the separate atoms in the same method. It sets how an ion scatters and slows in plasma etching, sputtering and implantation. Each value is that of the lowest electronic state found with the nuclei at rest. A real collision can be too fast to stay in that state, and can eject electrons, and in a solid the neighbours change the last few eV.", "method": "All-electron calculations in PySCF, spin-unrestricted, with scalar relativity (spin-free X2C), Gaussian nuclei, density fitting and no spin–orbit coupling. The basis is Dyall's uncontracted all-electron triple-zeta one, to which we added even-tempered diffuse functions, and d and f functions in its gaps. It has no counterpoise correction. Of the functionals, r²SCAN is the main one, and only ωB97M-V has a term for dispersion.", "search": "At each distance r²SCAN searched the spins and the numbers of filled σ, π, δ and φ orbitals, in the like double-zeta basis, with real orbitals and the symmetry C2v. It moved one electron at a time, tried the neighbouring distances' configurations and orbitals, and tried opposite spins on the two atoms. The other methods ranked up to twelve of its configurations within 2 eV of its lowest, in that basis. Its own lowest few and each of theirs were then run in the triple-zeta basis, where each method gives its lowest. They all start from r²SCAN's orbitals, so they can miss a state that it puts higher or lacks, as where Hartree–Fock would part the two spins further, or slide into another of the same symmetry. No solution's stability was tested, so one may be a saddle point, and too high. For each free atom, up to eight within 2 eV were run in every method. A d-block atom was also run from every high-spin filling of its s and d orbitals, and of their hybrids. Under about 100 eV, Hartree–Fock then made a like search of its own for the pair, and gives the lower of its two results. MP2 and CCSD(T) weren't run on that search's states.", "correlated_methods": "CCSD(T) is unrestricted MP2 in the triple-zeta basis, plus the difference between CCSD(T) and MP2 in the double-zeta one, without its highest empty orbitals. For the pair it's the lowest over the configurations that are lowest in r²SCAN, ωB97M-V or MP2. A run with an amplitude over 0.6 has broken down, and isn't counted, for the pair or for an atom. CCSD(T) also needs the same Hartree–Fock determinant in both bases. So under 100 eV it isn't given where a jump in the difference between their MP2 correlation energies suggests otherwise, as at about 0.2% of points. MP2 and CCSD(T) correlate the outer 36 of the 64 electrons, and are given only at distances where a gap still lies between those and the rest. In MP2 tests of four heavy pairs that freeze shallow shells, that raised the repulsion by up to 4% at 20 to 110 eV, and by up to 16% at a few eV.", "formulas": "ZBL, Kr–C and Molière aren't calculations of this pair. They're the general screened Coulomb formulas that simulators of sputtering and implantation use, with the last two on Firsov's screening length, as in SDTrimSP's manual (Mutzke et al., report IPP 2019-02).", "numerical_checks": "A sample of 89 pairs was searched again, about twice as widely. Atoms with open d shells are the hardest to search, and there is one such atom in 39 of those pairs, and two in 14. Of the sample's 1845 distances, the second search was over 0.05 eV lower at 5 (at worst by 0.08 eV, for Mg–La at 2.2 Å, or 4% of its energy of 2.11 eV), and the first at 4 (at worst by 0.12 eV, for Br–Zr at 2 Å, or 7.1% of its energy of -1.67 eV). At 24 test geometries of 12 pairs, a much finer grid, exact integrals on the same density, and dropping fewer nearly dependent functions each moved r²SCAN's repulsion by at most 0.004 eV, and at most 0.7%.", "lab_check": "This sort of pair hasn't been checked against measurements, which we have only for pairs of noble gases. Pairs of noble gases missed our check against 26 curves of 14 pairs, which were fitted to the scattering of fast beams between 1954 and 1974, and mostly come from one review (Leonas, Sov. Phys. Usp. 15, 266 (1973)). At the middles of those curves, from 0.4 to 78 eV, r²SCAN's closest approach is off by a mean 5.4% (the mark was 5%, the signed mean is +3.7% and the worst 13%), CCSD(T)'s by 5.4% and the ZBL formula's by 9.7%. In its changes between pairs, of a mean 0.61 Å, r²SCAN is off by 21% (the mark was a third), with the right sign in 219 of the 222 over 0.1 Å.", "doubts": ["CCSD(T) puts the free La atom's configuration that is lowest in r²SCAN 0.5 eV over another. So the two methods' curves end in unlike atoms, and r²SCAN's last few eV are less sure, as are the formulas' errors against them."], "free_atoms_in_r²SCAN": {"N": {"spin": 3, "highest_filled_level_eV": -8.89}, "La": {"spin": 3, "highest_filled_level_eV": -2.94, "spin_in_other_methods": {"LDA": 1, "PBE0": 1, "ωB97M-V": 1, "MP2": 1, "CCSD(T)": 1}}}, "energies_eV": [{"distance_Å": 0.2, "r²SCAN": 7222.9, "LDA": 7209.4, "PBE0": 7221.6, "ωB97M-V": 7224.0, "Hartree–Fock": 7239.7, "MP2": 7228.0, "CCSD(T)": 7229.9, "ZBL": 7382.2, "Kr–C": 7136.1, "Molière": 6927.1}, {"distance_Å": 0.25, "r²SCAN": 4440.9, "LDA": 4429.1, "PBE0": 4439.8, "ωB97M-V": 4441.6, "Hartree–Fock": 4454.1, "MP2": 4444.3, "CCSD(T)": 4445.7, "ZBL": 4580.4, "Kr–C": 4450.9, "Molière": 4411.8}, {"distance_Å": 0.3, "r²SCAN": 2925.7, "LDA": 2915.2, "PBE0": 2925.1, "ωB97M-V": 2926.8, "Hartree–Fock": 2939.3, "MP2": 2929.2, "CCSD(T)": 2930.6, "ZBL": 3006.0, "Kr–C": 2937.5, "Molière": 3000.5}, {"distance_Å": 0.35, "r²SCAN": 2034.4, "LDA": 2024.5, "PBE0": 2034.2, "ωB97M-V": 2035.9, "Hartree–Fock": 2047.6, "MP2": 2038.6, "CCSD(T)": 2040.1, "ZBL": 2056.5, "Kr–C": 2017.8, "Molière": 2136.3}, {"distance_Å": 0.4, "r²SCAN": 1456.0, "LDA": 1447.4, "PBE0": 1455.8, "ωB97M-V": 1457.6, "Hartree–Fock": 1468.7, "MP2": 1460.3, "CCSD(T)": 1461.2, "ZBL": 1453.4, "Kr–C": 1428.7, "Molière": 1571.5}, {"distance_Å": 0.45, "r²SCAN": 1055.4, "LDA": 1047.6, "PBE0": 1055.3, "ωB97M-V": 1056.8, "Hartree–Fock": 1067.7, "MP2": 1059.5, "CCSD(T)": 1060.5, "ZBL": 1054.4, "Kr–C": 1036.4, "Molière": 1183.9}, {"distance_Å": 0.5, "r²SCAN": 775.3, "LDA": 768.3, "PBE0": 775.3, "ωB97M-V": 776.6, "Hartree–Fock": 786.0, "MP2": 778.8, "CCSD(T)": 779.7, "ZBL": 781.6, "Kr–C": 767.0, "Molière": 907.9}, {"distance_Å": 0.6, "r²SCAN": 440.4, "LDA": 434.3, "PBE0": 440.2, "ωB97M-V": 440.9, "Hartree–Fock": 450.1, "MP2": 442.6, "CCSD(T)": 443.6, "ZBL": 452.1, "Kr–C": 440.9, "Molière": 554.2}, {"distance_Å": 0.7, "r²SCAN": 266.3, "LDA": 261.0, "PBE0": 266.3, "ωB97M-V": 266.8, "Hartree–Fock": 275.5, "MP2": 268.3, "CCSD(T)": 269.3, "ZBL": 275.4, "Kr–C": 266.7, "Molière": 350.1}, {"distance_Å": 0.8, "r²SCAN": 165.3, "LDA": 160.8, "PBE0": 165.4, "ωB97M-V": 165.7, "Hartree–Fock": 173.7, "MP2": 167.0, "CCSD(T)": 168.0, "ZBL": 174.3, "Kr–C": 167.7, "Molière": 226.3}, {"distance_Å": 0.9, "r²SCAN": 100.3, "LDA": 96.69, "PBE0": 100.4, "ωB97M-V": 100.6, "Hartree–Fock": 107.6, "MP2": 101.8, "CCSD(T)": 102.5, "ZBL": 113.7, "Kr–C": 108.6, "Molière": 148.8}, {"distance_Å": 1.0, "r²SCAN": 57.71, "LDA": 54.66, "PBE0": 57.76, "ωB97M-V": 57.85, "Hartree–Fock": 64.33, "MP2": 58.99, "CCSD(T)": 59.62, "ZBL": 75.93, "Kr–C": 71.96, "Molière": 99.06}, {"distance_Å": 1.1, "r²SCAN": 30.95, "LDA": 28.31, "PBE0": 30.91, "ωB97M-V": 30.9, "Hartree–Fock": 36.87, "MP2": 31.88, "CCSD(T)": 32.49, "ZBL": 51.75, "Kr–C": 48.54, "Molière": 66.63}, {"distance_Å": 1.2, "r²SCAN": 14.69, "LDA": 12.36, "PBE0": 14.6, "ωB97M-V": 14.52, "Hartree–Fock": 20.07, "MP2": 15.4, "CCSD(T)": 15.99, "ZBL": 35.9, "Kr–C": 33.2, "Molière": 45.2}, {"distance_Å": 1.3, "r²SCAN": 5.044, "LDA": 2.936, "PBE0": 4.943, "ωB97M-V": 4.817, "Hartree–Fock": 10.08, "MP2": 5.592, "CCSD(T)": 6.178, "ZBL": 25.29, "Kr–C": 22.96, "Molière": 30.87}, {"distance_Å": 1.4, "r²SCAN": -0.533, "LDA": -2.487, "PBE0": -0.639, "ωB97M-V": -0.788, "Hartree–Fock": 4.286, "MP2": -0.135, "CCSD(T)": 0.463, "ZBL": 18.08, "Kr–C": 16.02, "Molière": 21.22}, {"distance_Å": 1.5, "r²SCAN": -3.641, "LDA": -5.492, "PBE0": -3.742, "ωB97M-V": -3.898, "Hartree–Fock": 1.066, "MP2": -3.403, "CCSD(T)": -2.769, "ZBL": 13.09, "Kr–C": 11.26, "Molière": 14.65}], "closest_approach": {"about": "The turning point of a head-on collision with that energy in the centre-of-mass frame, by interpolating each method's energies.", "values": [{"energy_eV": 1, "distance_Å": {"r²SCAN": 1.366, "LDA": 1.33, "PBE0": 1.364, "ωB97M-V": 1.361, "MP2": 1.375, "CCSD(T)": 1.388, "ZBL": 2.447, "Kr–C": 2.223, "Molière": 2.256}, "formulas'_errors_in_%_of_r²SCAN's_distance": {"ZBL": 79.1, "Kr–C": 62.7, "Molière": 65.1}, "of_the_methods_but_Hartree–Fock": {"spread_in_%_of_r²SCAN's_distance": 4.3, "against_ZBL": "all stop the atoms closer together"}}, {"energy_eV": 3, "distance_Å": {"r²SCAN": 1.331, "LDA": 1.299, "PBE0": 1.329, "ωB97M-V": 1.327, "Hartree–Fock": 1.43, "MP2": 1.339, "CCSD(T)": 1.349, "ZBL": 2.009, "Kr–C": 1.889, "Molière": 1.941}, "formulas'_errors_in_%_of_r²SCAN's_distance": {"ZBL": 51.0, "Kr–C": 41.9, "Molière": 45.9}, "of_the_methods_but_Hartree–Fock": {"spread_in_%_of_r²SCAN's_distance": 3.7, "against_ZBL": "all stop the atoms closer together"}}, {"energy_eV": 10, "distance_Å": {"r²SCAN": 1.242, "LDA": 1.22, "PBE0": 1.241, "ωB97M-V": 1.24, "Hartree–Fock": 1.301, "MP2": 1.248, "CCSD(T)": 1.255, "ZBL": 1.586, "Kr–C": 1.534, "Molière": 1.605}, "formulas'_errors_in_%_of_r²SCAN's_distance": {"ZBL": 27.7, "Kr–C": 23.5, "Molière": 29.2}, "of_the_methods_but_Hartree–Fock": {"spread_in_%_of_r²SCAN's_distance": 2.7, "against_ZBL": "all stop the atoms closer together"}}, {"energy_eV": 30, "distance_Å": {"r²SCAN": 1.105, "LDA": 1.092, "PBE0": 1.104, "ωB97M-V": 1.104, "Hartree–Fock": 1.135, "MP2": 1.109, "CCSD(T)": 1.112, "ZBL": 1.251, "Kr–C": 1.227, "Molière": 1.308}, "formulas'_errors_in_%_of_r²SCAN's_distance": {"ZBL": 13.2, "Kr–C": 11.1, "Molière": 18.4}, "of_the_methods_but_Hartree–Fock": {"spread_in_%_of_r²SCAN's_distance": 1.8, "against_ZBL": "all stop the atoms closer together"}}, {"energy_eV": 100, "distance_Å": {"r²SCAN": 0.901, "LDA": 0.894, "PBE0": 0.901, "ωB97M-V": 0.901, "Hartree–Fock": 0.915, "MP2": 0.903, "CCSD(T)": 0.905, "ZBL": 0.931, "Kr–C": 0.92, "Molière": 0.998}, "formulas'_errors_in_%_of_r²SCAN's_distance": {"ZBL": 3.4, "Kr–C": 2.1, "Molière": 10.8}, "of_the_methods_but_Hartree–Fock": {"spread_in_%_of_r²SCAN's_distance": 1.2, "against_ZBL": "all stop the atoms closer together"}}, {"energy_eV": 300, "distance_Å": {"r²SCAN": 0.676, "LDA": 0.672, "PBE0": 0.676, "ωB97M-V": 0.676, "Hartree–Fock": 0.682, "MP2": 0.677, "CCSD(T)": 0.678, "ZBL": 0.682, "Kr–C": 0.676, "Molière": 0.735}, "formulas'_errors_in_%_of_r²SCAN's_distance": {"ZBL": 0.9, "Kr–C": 0.0, "Molière": 8.8}, "of_the_methods_but_Hartree–Fock": {"spread_in_%_of_r²SCAN's_distance": 0.9, "against_ZBL": "all stop the atoms closer together"}}, {"energy_eV": 1000, "distance_Å": {"r²SCAN": 0.4586, "LDA": 0.4574, "PBE0": 0.4586, "ωB97M-V": 0.4588, "Hartree–Fock": 0.4605, "MP2": 0.4592, "CCSD(T)": 0.4594, "ZBL": 0.4586, "Kr–C": 0.4558, "Molière": 0.4815}, "formulas'_errors_in_%_of_r²SCAN's_distance": {"ZBL": 0.0, "Kr–C": -0.6, "Molière": 5.0}, "of_the_methods_but_Hartree–Fock": {"spread_in_%_of_r²SCAN's_distance": 0.4, "against_ZBL": "they disagree on the sign"}}, {"energy_eV": 3000, "distance_Å": {"r²SCAN": 0.2968, "LDA": 0.2963, "PBE0": 0.2968, "ωB97M-V": 0.2968, "Hartree–Fock": 0.2974, "MP2": 0.2969, "CCSD(T)": 0.297, "ZBL": 0.3003, "Kr–C": 0.2973, "Molière": 0.3}, "formulas'_errors_in_%_of_r²SCAN's_distance": {"ZBL": 1.2, "Kr–C": 0.2, "Molière": 1.1}, "of_the_methods_but_Hartree–Fock": {"spread_in_%_of_r²SCAN's_distance": 0.2, "against_ZBL": "all stop the atoms closer together"}}]}, "momentum_transfer_cross_section": {"about": "The classical scattering integral of 1 − cos θ over the impact area, at that energy in the centre-of-mass frame, by our own quadrature. A calculated curve counts only where it's positive, so the pair's attraction is left out. The nuclear stopping is the energy that the moving atom loses to one at rest, integrated over the impact area, and so is that area times half its loss in a head-on collision. It's for the elements' mean masses, and leaves out electronic stopping.", "values": [{"energy_eV": 100, "area_Å²": {"r²SCAN": 2.96, "LDA": 2.92, "PBE0": 2.96, "ωB97M-V": 2.97, "MP2": 2.98, "CCSD(T)": 2.99, "ZBL": 3.28, "Kr–C": 3.2, "Molière": 3.72}, "formulas'_errors_in_%_of_r²SCAN's_area": {"ZBL": 10.7, "Kr–C": 7.9, "Molière": 25.6}, "nuclear_stopping": {"N on La": {"energy_in_the_laboratory_eV": 110, "eV_Å²": {"r²SCAN": 54.3, "ZBL": 60.1}}, "La on N": {"energy_in_the_laboratory_eV": 1092, "eV_Å²": {"r²SCAN": 538.0, "ZBL": 596.0}}}}, {"energy_eV": 300, "area_Å²": {"r²SCAN": 1.8, "LDA": 1.78, "PBE0": 1.81, "ωB97M-V": 1.81, "MP2": 1.81, "CCSD(T)": 1.82, "ZBL": 1.83, "Kr–C": 1.79, "Molière": 2.12}, "formulas'_errors_in_%_of_r²SCAN's_area": {"ZBL": 1.2, "Kr–C": -0.8, "Molière": 17.7}, "nuclear_stopping": {"N on La": {"energy_in_the_laboratory_eV": 330, "eV_Å²": {"r²SCAN": 99.2, "ZBL": 100.0}}, "La on N": {"energy_in_the_laboratory_eV": 3275, "eV_Å²": {"r²SCAN": 984.0, "ZBL": 995.0}}}}, {"energy_eV": 1000, "area_Å²": {"r²SCAN": 0.868, "LDA": 0.862, "PBE0": 0.868, "ωB97M-V": 0.869, "MP2": 0.87, "CCSD(T)": 0.871, "ZBL": 0.867, "Kr–C": 0.855, "Molière": 0.987}, "formulas'_errors_in_%_of_r²SCAN's_area": {"ZBL": -0.1, "Kr–C": -1.4, "Molière": 13.8}, "nuclear_stopping": {"N on La": {"energy_in_the_laboratory_eV": 1101, "eV_Å²": {"r²SCAN": 159.0, "ZBL": 159.0}}, "La on N": {"energy_in_the_laboratory_eV": 10917, "eV_Å²": {"r²SCAN": 1580.0, "ZBL": 1580.0}}}}, {"energy_eV": 3000, "area_Å²": {"r²SCAN": 0.393, "LDA": 0.391, "PBE0": 0.393, "ωB97M-V": 0.393, "MP2": 0.394, "CCSD(T)": 0.394, "ZBL": 0.394, "Kr–C": 0.388, "Molière": 0.415}, "formulas'_errors_in_%_of_r²SCAN's_area": {"ZBL": 0.3, "Kr–C": -1.1, "Molière": 5.7}, "nuclear_stopping": {"N on La": {"energy_in_the_laboratory_eV": 3303, "eV_Å²": {"r²SCAN": 216.0, "ZBL": 217.0}}, "La on N": {"energy_in_the_laboratory_eV": 32751, "eV_Å²": {"r²SCAN": 2140.0, "ZBL": 2150.0}}}}]}, "electronic_states": {"about": "In r²SCAN. The screening is the energy as a share of the bare nuclei's repulsion. The spin is the excess of electrons with one spin over those with the other, or 2S. Where S² is well over S(S + 1), the determinant mixes several spin states, and its spin needn't be the true ground state's. Other methods' spins are given where their lowest configuration's differs. A dipole is positive if the second atom's end is. The next configuration's energy is over the lowest's, and is given only where one that was run lies within 1 eV. It has to differ in its numbers of σ, π, δ or φ electrons, or of doubly filled orbitals.", "values": [{"distance_Å": 0.2, "screening": 0.251, "electrons": "25 σ, 28 π, 11 δ", "spin": 2, "S²": 2.0, "highest_filled_level_eV": -1.97, "dipole_D": 2.86, "starts_tried": 19}, {"distance_Å": 0.25, "screening": 0.193, "electrons": "26 σ, 28 π, 10 δ", "spin": 2, "S²": 2.0, "highest_filled_level_eV": -3.12, "dipole_D": 5.33, "spin_in_other_methods": {"LDA": 0}, "starts_tried": 23}, {"distance_Å": 0.3, "screening": 0.153, "electrons": "26 σ, 28 π, 10 δ", "spin": 2, "S²": 2.0, "highest_filled_level_eV": -3.42, "dipole_D": 4.55, "starts_tried": 19}, {"distance_Å": 0.35, "screening": 0.124, "electrons": "26 σ, 28 π, 10 δ", "spin": 2, "S²": 2.0, "highest_filled_level_eV": -1.06, "dipole_D": 3.33, "starts_tried": 21}, {"distance_Å": 0.4, "screening": 0.101, "electrons": "27 σ, 28 π, 9 δ", "spin": 2, "S²": 2.01, "highest_filled_level_eV": -2.58, "dipole_D": -0.1, "next_configuration_eV": 0.26, "starts_tried": 20}, {"distance_Å": 0.45, "screening": 0.0827, "electrons": "27 σ, 28 π, 9 δ", "spin": 0, "S²": 1.02, "highest_filled_level_eV": -2.56, "dipole_D": 0.87, "next_configuration_eV": 0.33, "starts_tried": 22}, {"distance_Å": 0.5, "screening": 0.0675, "electrons": "27 σ, 28 π, 9 δ", "spin": 2, "S²": 2.01, "highest_filled_level_eV": -1.86, "dipole_D": 1.75, "spin_in_other_methods": {"LDA": 0, "ωB97M-V": 0}, "next_configuration_eV": 0.31, "starts_tried": 17}, {"distance_Å": 0.6, "screening": 0.046, "electrons": "28 σ, 28 π, 8 δ", "spin": 0, "S²": 0.0, "highest_filled_level_eV": -3.64, "dipole_D": 3.22, "next_configuration_eV": 0.17, "starts_tried": 13}, {"distance_Å": 0.7, "screening": 0.0325, "electrons": "28 σ, 28 π, 8 δ", "spin": 0, "S²": 0.0, "highest_filled_level_eV": -3.41, "dipole_D": 3.25, "next_configuration_eV": 0.15, "starts_tried": 14}, {"distance_Å": 0.8, "screening": 0.023, "electrons": "27 σ, 28 π, 9 δ", "spin": 2, "S²": 2.0, "highest_filled_level_eV": -2.22, "dipole_D": 1.46, "spin_in_other_methods": {"LDA": 0, "PBE0": 0, "ωB97M-V": 0, "Hartree–Fock": 0, "MP2": 0, "CCSD(T)": 0}, "next_configuration_eV": 0.06, "starts_tried": 16}, {"distance_Å": 0.9, "screening": 0.0157, "electrons": "28 σ, 28 π, 8 δ", "spin": 0, "S²": 0.0, "highest_filled_level_eV": -2.81, "dipole_D": 2.29, "next_configuration_eV": 0.17, "starts_tried": 14}, {"distance_Å": 1.0, "screening": 0.01, "electrons": "28 σ, 28 π, 8 δ", "spin": 0, "S²": 0.0, "highest_filled_level_eV": -2.52, "dipole_D": 2.58, "next_configuration_eV": 0.59, "starts_tried": 12}, {"distance_Å": 1.1, "screening": 0.00593, "electrons": "28 σ, 28 π, 8 δ", "spin": 0, "S²": 0.0, "highest_filled_level_eV": -2.73, "dipole_D": 2.35, "starts_tried": 12}, {"distance_Å": 1.2, "screening": 0.00307, "electrons": "28 σ, 28 π, 8 δ", "spin": 0, "S²": 0.0, "highest_filled_level_eV": -3.1, "dipole_D": 2.82, "starts_tried": 37}, {"distance_Å": 1.3, "screening": 0.00114, "electrons": "28 σ, 28 π, 8 δ", "spin": 0, "S²": 0.0, "highest_filled_level_eV": -3.41, "dipole_D": 3.59, "starts_tried": 37}, {"distance_Å": 1.4, "screening": -0.00013, "electrons": "28 σ, 28 π, 8 δ", "spin": 0, "S²": 0.0, "highest_filled_level_eV": -3.58, "dipole_D": 4.46, "starts_tried": 37}, {"distance_Å": 1.5, "screening": -0.000951, "electrons": "28 σ, 28 π, 8 δ", "spin": 0, "S²": 0.0, "highest_filled_level_eV": -3.63, "dipole_D": 5.33, "starts_tried": 37}]}, "convergence_with_the_basis": [{"distance_Å": 0.3, "r²SCAN_eV": {"double_zeta": 2951.2, "triple_zeta": 2925.7, "quadruple_zeta": 2921.5}, "triple_over_quadruple_in_%": 0.1}, {"distance_Å": 0.7, "r²SCAN_eV": {"double_zeta": 274.2, "triple_zeta": 266.3, "quadruple_zeta": 265.7}, "triple_over_quadruple_in_%": 0.3}, {"distance_Å": 1.1, "r²SCAN_eV": {"double_zeta": 32.05, "triple_zeta": 30.95, "quadruple_zeta": 30.76}, "triple_over_quadruple_in_%": 0.6}, {"distance_Å": 1.3, "r²SCAN_eV": {"double_zeta": 5.492, "triple_zeta": 5.044, "quadruple_zeta": 4.949}, "triple_over_quadruple_in_%": 1.9}], "against_VASP": {"about": "How close VASP's PAW files can come. These are other runs than those above: r²SCAN without spin and with Fermi smearing of 0.3 eV, for the pair and its atoms, so that both codes treat spin and occupations alike. The values are free energies. VASP had its PBE-made files, a cubic box of 11 Å and the stated cutoff. Its error is against PySCF with all electrons, and includes those of its frozen cores, its overlapping spheres, its cutoff and its box, and that of PySCF's basis. The box's reached 3.5% in tests with Cs, at 3 eV. VASP's error is given as a percentage only where the all-electron repulsion is over 3 eV. A null is a run that didn't converge or finish, as VASP's may not where its spheres overlap far.", "values": [{"distance_Å": 0.8, "all_electrons_eV": 162.1, "VASP_eV": {"N and La_s at 400 eV": 186.0, "N and La at 400 eV": 154.9, "N_h_GW and La_GW at 900 eV": 172.0}, "error_in_%": {"N and La_s at 400 eV": 14.7, "N and La at 400 eV": -4.5, "N_h_GW and La_GW at 900 eV": 6.1}}, {"distance_Å": 0.9, "all_electrons_eV": 97.2, "VASP_eV": {"N and La_s at 400 eV": 128.5, "N and La at 400 eV": 98.86, "N_h_GW and La_GW at 900 eV": 103.2}, "error_in_%": {"N and La_s at 400 eV": 32.2, "N and La at 400 eV": 1.7, "N_h_GW and La_GW at 900 eV": 6.2}}, {"distance_Å": 1.0, "all_electrons_eV": 54.74, "VASP_eV": {"N and La_s at 400 eV": 87.15, "N and La at 400 eV": 59.42, "N_h_GW and La_GW at 900 eV": 57.64}, "error_in_%": {"N and La_s at 400 eV": 59.2, "N and La at 400 eV": 8.6, "N_h_GW and La_GW at 900 eV": 5.3}}, {"distance_Å": 1.1, "all_electrons_eV": 28.04, "VASP_eV": {"N and La_s at 400 eV": 56.96, "N and La at 400 eV": 32.17, "N_h_GW and La_GW at 900 eV": 29.39}, "error_in_%": {"N and La_s at 400 eV": 103.1, "N and La at 400 eV": 14.7, "N_h_GW and La_GW at 900 eV": 4.8}}, {"distance_Å": 1.2, "all_electrons_eV": 11.81, "VASP_eV": {"N and La_s at 400 eV": 34.79, "N and La at 400 eV": 14.48, "N_h_GW and La_GW at 900 eV": 12.48}, "error_in_%": {"N and La_s at 400 eV": 194.6, "N and La at 400 eV": 22.6, "N_h_GW and La_GW at 900 eV": 5.7}}, {"distance_Å": 1.3, "all_electrons_eV": 2.179, "VASP_eV": {"N and La_s at 400 eV": 18.76, "N and La at 400 eV": 3.66, "N_h_GW and La_GW at 900 eV": 2.497}}, {"distance_Å": 1.4, "all_electrons_eV": -3.396, "VASP_eV": {"N and La_s at 400 eV": 7.531, "N and La at 400 eV": -2.66, "N_h_GW and La_GW at 900 eV": -3.271}}, {"distance_Å": 1.5, "all_electrons_eV": -6.508, "VASP_eV": {"N and La_s at 400 eV": -0.01, "N and La at 400 eV": -6.164, "N_h_GW and La_GW at 900 eV": -6.471}}, {"distance_Å": 1.6, "all_electrons_eV": -8.13, "VASP_eV": {"N and La_s at 400 eV": -4.742, "N and La at 400 eV": -7.966, "N_h_GW and La_GW at 900 eV": -8.119}}, {"distance_Å": 1.8, "all_electrons_eV": -8.995, "VASP_eV": {"N and La_s at 400 eV": -8.379, "N and La at 400 eV": -8.933, "N_h_GW and La_GW at 900 eV": -8.967}}, {"distance_Å": 2.0, "all_electrons_eV": -8.4, "VASP_eV": {"N and La_s at 400 eV": -8.252, "N and La at 400 eV": -8.345, "N_h_GW and La_GW at 900 eV": -8.346}}]}, "run_times": ["a free atom's levels in PySCF, in r²SCAN and then Hartree–Fock, to choose its frozen core, 2 runs (1 atoms): 2 to 38 s each on 16 vCPUs (AMD EPYC).", "all-electron runs of a free atom in PySCF: a search of its configurations in r²SCAN, and then LDA, PBE0, ωB97M-V, Hartree–Fock, MP2 and CCSD(T), 2 runs (1 atoms): 9 to 610 s each on 16 vCPUs (AMD EPYC).", "all-electron runs of the pair at each distance in PySCF: a search of its configurations in r²SCAN, and then LDA, PBE0, ωB97M-V, Hartree–Fock, MP2 and CCSD(T) (2 atoms): 4,395 s on 32 vCPUs (AMD EPYC).", "a search of the pair's configurations, in all-electron Hartree–Fock in PySCF (2 atoms): 676 s on 16 vCPUs (AMD EPYC).", "all-electron runs of a free atom in PySCF, from each high-spin filling of its s and d orbitals: r²SCAN, LDA, PBE0, ωB97M-V, Hartree–Fock, MP2 and CCSD(T) (1 atoms): 790 s on 16 vCPUs (AMD EPYC).", "all-electron r²SCAN single points without spin in PySCF, of the pair and its atoms (2 atoms): 129 s on 16 vCPUs (Intel Xeon)."]}